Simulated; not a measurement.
{"formula": "CsLiZn2Br6", "space_group": "C2/c", "property": "electric field gradients and quadrupole couplings", "method": {"name": "r²SCAN+rVV10", "program": "dft", "known_error": "In our tests on 74 crystals, 83 quadrupole couplings of various elements lay typically 10% from the measured ones, and within 25% four times in five, though small ones can be far off."}, "notes": ["The gradients are for atoms at rest. Vzz is the tensor's principal value of largest size. A coupling is the size of eQVzz/h, for the isotope's tabulated quadrupole moment Q (Stone, IAEA, INDC(NDS)-0833, 2021). A site's number counts its element's sites in the structure's order.", "The remaining notes are on the crystal's structure and ground state.", "The gap of a halide in r²SCAN+rVV10 is typically 25 to 35% too narrow, by our tests."], "caution": "Some of these results are doubtful; see the notes after them.", "structure": {"cell": {"a": 13.555, "b": 15.983, "c": 6.446, "beta": 96.58}, "sites": [["Cs", "4e", 0, 0.1191, 0.25], ["Li", "4e", 0, 0.6257, 0.25], ["Zn", "8f", 0.1947, 0.4219, 0.192], ["Br", "8f", 0.1093, 0.3053, 0.0336], ["Br", "8f", 0.1323, 0.0843, 0.7738], ["Br", "8f", 0.136, 0.4419, 0.5428]], "relaxed_in": "r²SCAN+rVV10", "starting_structure": "a calculated one from the Alexandria database"}, "values": {"sites": {"Cs": {"Vzz_1e21_V_per_m2": 2.68, "asymmetry": 0.21, "isotope": "133Cs", "quadrupole_coupling_size_MHz": 0.223, "highest_NQR_line_MHz": 0.048}, "Li": {"Vzz_1e21_V_per_m2": -0.13, "asymmetry": 0.51, "isotope": "7Li", "quadrupole_coupling_size_MHz": 0.126, "highest_NQR_line_MHz": 0.066}, "Zn": {"Vzz_1e21_V_per_m2": 4.9, "asymmetry": 1.0, "isotope": "67Zn", "quadrupole_coupling_size_MHz": 14.5, "highest_NQR_line_MHz": 3.82}, "Br1": {"Vzz_1e21_V_per_m2": 25.5, "asymmetry": 0.49, "Vzz_axis": "towards a neighbouring Zn", "isotope": "79Br", "quadrupole_coupling_size_MHz": 190, "highest_NQR_line_MHz": 99.0}, "Br2": {"Vzz_1e21_V_per_m2": 27.1, "asymmetry": 0.14, "Vzz_axis": "towards a neighbouring Zn", "isotope": "79Br", "quadrupole_coupling_size_MHz": 203, "highest_NQR_line_MHz": 102}, "Br3": {"Vzz_1e21_V_per_m2": -21.5, "asymmetry": 0.58, "Vzz_axis": "at 90° to its shortest bond (to Zn)", "isotope": "79Br", "quadrupole_coupling_size_MHz": 160, "highest_NQR_line_MHz": 84.5}}}, "ground_state": {"method": "r²SCAN+rVV10", "program": "dft", "energy_above_hull_meV_per_atom": 60, "magnetic_order": "none"}, "notes_on_the_results": {"notes": ["By Löwdin's projections, Br1's p orbital along the axis of Vzz holds 1.76 electrons, and the two across it 1.94 each on average; Br2's p orbital along the axis of Vzz holds 1.73 electrons, and the two across it 1.91 each on average; Br3's p orbital along the axis of Vzz holds 1.97 electrons, and the two across it 1.84 each on average. These counts move charge from anions to cations, so they compare only between sites with like neighbours, and to about 0.03 electron. In our tests an imbalance of under 0.2 electron followed the gradient poorly.", "Where the asymmetry is near 1, Vzz's sign and axis say little.", "The remaining notes are on the crystal's structure and ground state.", "The crystal's relaxation moved far from the starting structure.", "The crystal lies 60 meV per atom above another structure of this formula, one from our own calculations in space group P1."]}, "run_times": {"this_property": ["r²SCAN+rVV10 single point with electric field gradients (20 atoms, 75 k-points): 25 s on 16 vCPUs (Intel Xeon).", "r²SCAN+rVV10 single point (20 atoms, 75 k-points): 27 s on 16 vCPUs (Intel Xeon).", "Together these used 14 vCPU-minutes."]}}